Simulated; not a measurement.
{"formula": "SrMg3Pd", "space_group": "P2_1/m", "property": "electric field gradients and quadrupole couplings", "method": {"name": "r²SCAN", "program": "our DFT code", "known_error": "In our tests on 74 crystals, 83 quadrupole couplings of various elements lay typically 10% from the measured ones, and within 25% four times in five, though small ones can be far off."}, "notes": ["The gradients are for atoms at rest. Vzz is the tensor's principal value of largest size. A coupling is the size of eQVzz/h, for the isotope's tabulated quadrupole moment Q (Stone, IAEA, INDC(NDS)-0833, 2021). A site's number counts its element's sites in the structure's order.", "The gradient at Pd is what is left of large parts that cancel. In our repeats of gradients over 0.3 × 10²¹ V/m² that passed our other checks, our DFT code's and VASP's sizes differed by over a quarter at 3 of 36 sites of Pd and 12 of 55 of Pt."], "caution": "Some of these results are doubtful; see the notes after them.", "structure": {"cell": {"a": 5.875, "b": 6.184, "c": 7.437, "beta": 112.92}, "sites": [["Sr", "2e", 0.0684, 0.25, 0.3735], ["Mg", "2e", 0.0406, 0.25, 0.8752], ["Mg", "4f", 0.4694, 0.5055, 0.2028], ["Pd", "2e", 0.6416, 0.25, 0.5325]], "relaxed_in": "r²SCAN", "starting_structure": "a calculated one from the Alexandria database"}, "values": {"sites": {"Sr": {"Vzz_1e21_V_per_m2": -3.54, "asymmetry": 0.65, "isotope": "87Sr", "quadrupole_coupling_size_MHz": 26.1, "highest_NQR_line_MHz": 4.19}, "Mg1": {"Vzz_1e21_V_per_m2": -1.28, "asymmetry": 0.02, "Vzz_axis": "towards a neighbouring Pd", "isotope": "25Mg", "quadrupole_coupling_size_MHz": 6.14, "highest_NQR_line_MHz": 1.84}, "Mg2": {"Vzz_1e21_V_per_m2": 0.75, "asymmetry": 0.22, "Vzz_axis": "at 79° to its shortest bond (to Pd)", "isotope": "25Mg", "quadrupole_coupling_size_MHz": 3.63, "highest_NQR_line_MHz": 1.08}, "Pd": {"Vzz_1e21_V_per_m2": 6.72, "asymmetry": 0.02, "isotope": "105Pd", "quadrupole_coupling_size_MHz": 107, "highest_NQR_line_MHz": 32.2}}}, "ground_state": {"method": "r²SCAN", "program": "our DFT code", "energy_above_hull_meV_per_atom": 57, "magnetic_order": "none"}, "notes_on_the_results": {"notes": ["At Sr and Pd, a coarser mesh of k-points may change the gradient by up to a quarter, or by 0.04 × 10²¹ V/m² where it is small."]}, "run_times": {"this_property": ["Our DFT code, r²SCAN single point with electric field gradients, 2 runs (10 atoms): 19 s (756 k-points) and 25 s (1,584 k-points) on 16 vCPUs (AMD EPYC)."]}}